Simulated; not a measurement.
{"formula": "C9H6Cl3NO", "space_group": "P2_1/c", "property": "relaxed structure and formation energy", "method": {"name": "r²SCAN+rVV10", "program": "dft", "known_error": "On molecular and organic crystals with hydrogen in our tests, none with a Hubbard U, it put 14 formation energies 0.1 eV per atom below their measured enthalpies, and made volumes 5% too small, on average. Its competing phases and elements may have used any of our builds. Put on one zero, their energies agreed within 0.13 meV per atom in nine of ten, but about one magnetic run in fifty ended in another state."}, "notes": ["The hull is built from a list of measured and predicted phases of these elements, in the same method. Most of those were relaxed by a learned potential and then loosely by DFT, which in a few left the potential's cell as it was.", "The formation energy leaves out zero-point energy, which matters with so much hydrogen.", "The cohesive energy is relative to free atoms, and not to free molecules.", "An organic compound can lie far above the hull and still keep, since its bonds change only over high barriers.", "The groups are judged by their atoms' distances, and leave out bonds to metals.", "A label such as C1 counts that element's sites, in the structure's order.", "The formation energy is relative to graphite, H₂ molecules, O₂ molecules, N₂ molecules and Cl₂ molecules.", "Our list of phases has no other structure of this formula, so none was compared.", "In a crystal of molecules, the gap in r²SCAN+rVV10 was typically 35 to 45% narrower than by G₀W₀ in our tests."], "values": {"formation_energy_eV_per_atom": -0.175, "energy_above_hull_meV_per_atom": 269, "cohesive_energy_eV_per_atom": 4.92, "band_gap_eV": 3.09, "gap_is_direct": false, "least_direct_gap_eV": 3.12, "density_g_per_cm3": 1.72, "volume_Å3_per_atom": 12.09, "magnetic_order": "none", "covalent_groups_of_non_metals_per_formula_unit": {"C9H6Cl3NO": 1}, "dimensions_of_bonding": 0, "is_polar": false, "nearest_neighbours_Å": {"C–H": 1.08, "C–O": 1.21, "C–N": 1.37, "C–C": 1.38, "C–Cl": 1.77}, "neighbours": {"C1": "1 O at 1.21 Å, 1 N at 1.37 Å (O–C–N 127°) and 1 C at 1.56 Å", "C2": "2 H at 1.08 and 1.09 Å (111° apart), 1 N at 1.41 Å and 1 Cl at 1.83 Å (N–C–Cl 112°)", "C3": "2 C at 1.38 and 1.40 Å and 1 N at 1.41 Å", "C4, C7, C8 and C9": "1 H at 1.08 Å and 2 C at 1.38 to 1.40 Å (C–C–C 117 to 122°)", "C5": "2 C at 1.49 and 1.56 Å (104° apart) and 2 Cl at 1.77 and 1.81 Å", "C6": "3 C (1 at 1.38, 1 at 1.40 and 1 at 1.49 Å)", "H1, H2, H3, H4, H5 and H6": "1 C at 1.08 to 1.09 Å", "O": "1 C at 1.21 Å", "N": "3 C (1 at 1.37 and 2 at 1.41 Å)", "Cl1, Cl2 and Cl3": "1 C at 1.77 to 1.83 Å"}, "lowest_mixture_of_other_formulas": [{"formula": "C", "share_of_atoms": 0.425}, {"formula": "NH4(HCl)3Cl", "space_group": "R3c", "share_of_atoms": 0.4, "formation_energy_eV_per_atom": -0.674, "structure_is_by_analogy": true}, {"formula": "NH4Cl", "space_group": "P-43m", "share_of_atoms": 0.1, "formation_energy_eV_per_atom": -0.706, "structure_is_from": "the Materials Project"}, {"formula": "CO2", "space_group": "Pa-3", "share_of_atoms": 0.075, "formation_energy_eV_per_atom": -1.384, "structure_is_from": "the Materials Project"}], "energy_above_that_mixture_meV_per_atom": 269}, "structure": {"cell": {"a": 8.438, "b": 14.496, "c": 7.918, "beta": 93.14}, "sites": [["C", "4e", 0.0797, 0.0458, 0.2173], ["C", "4e", 0.0941, 0.6654, 0.4109], ["C", "4e", 0.1583, 0.1963, 0.2593], ["C", "4e", 0.156, 0.2086, 0.7605], ["C", "4e", 0.2449, 0.046, 0.3148], ["C", "4e", 0.2805, 0.1456, 0.3411], ["C", "4e", 0.2829, 0.1644, 0.8471], ["C", "4e", 0.4053, 0.1898, 0.4275], ["C", "4e", 0.4054, 0.214, 0.9295], ["H", "4e", 0.0691, 0.723, 0.4929], ["H", "4e", 0.0603, 0.1689, 0.6998], ["H", "4e", 0.1449, 0.6077, 0.4823], ["H", "4e", 0.2835, 0.0897, 0.8508], ["H", "4e", 0.4994, 0.1508, 0.4932], ["H", "4e", 0.5006, 0.1779, 0.9986], ["O", "4e", -0.0003, 0.5207, 0.6793], ["N", "4e", 0.0443, 0.1365, 0.1826], ["Cl", "4e", 0.2349, 0.5191, 1.0037], ["Cl", "4e", 0.247, 0.7067, 0.2744], ["Cl", "4e", 0.3821, 0.5089, 0.6794]], "relaxed_in": "r²SCAN+rVV10", "before_relaxation": {"source": "a measured one from the Crystallography Open Database", "space_group": "P2_1/c", "cell": {"a": 8.61, "b": 14.557, "c": 8.246, "beta": 93.38}, "sites": [["C", "4e", 0.0831, 0.0473, 0.2189], ["C", "4e", 0.0861, 0.6672, 0.4042], ["C", "4e", 0.1632, 0.1966, 0.2629], ["C", "4e", 0.1635, 0.2088, 0.7659], ["C", "4e", 0.2437, 0.0461, 0.3146], ["C", "4e", 0.2811, 0.1451, 0.3408], ["C", "4e", 0.2883, 0.1663, 0.8503], ["C", "4e", 0.4042, 0.1881, 0.424], ["C", "4e", 0.4062, 0.2165, 0.9279], ["H", "4e", 0.0596, 0.7176, 0.4745], ["H", "4e", 0.0837, 0.1748, 0.7139], ["H", "4e", 0.1253, 0.6171, 0.4725], ["H", "4e", 0.2922, 0.1025, 0.8545], ["H", "4e", 0.4838, 0.1541, 0.4762], ["H", "4e", 0.4882, 0.1862, 0.9836], ["O", "4e", 0.0041, 0.5179, 0.6805], ["N", "4e", 0.0499, 0.1378, 0.1873], ["Cl", "4e", 0.2299, 0.5168, 0.9964], ["Cl", "4e", 0.2358, 0.704, 0.2752], ["Cl", "4e", 0.3775, 0.5101, 0.6902]]}}, "measured": ["Measured at an unlisted temperature: a = 8.610 Å, b = 14.557 Å, c = 8.246 Å and β = 93.38° (Wang et al., Acta Crystallographica E, 2010; COD 2227744). The relaxed volume is 6.3% smaller. In the measured cell, the relaxed fractional coordinates put every atom but H within 0.11 Å of its measured place, and every H within 0.25 Å. A measured place of H is often rough, above all where it was found with X-rays, which hardly see H and put it too near the atom that it is bonded to."], "notes_on_the_results": {"notes": ["DFT reaches this structure both by itself and after a learned potential has taken the relaxation's first steps. No distortion of lower symmetry was looked for, except any that an order of spins or orbitals brings, so the crystal may be unstable against one.", "Its volume ends 6% smaller than in the measured structure from which it began. The calculation leaves out thermal and zero-point expansion.", "The strongest bonds, judged by their lengths, form separate C₉H₆ONCl₃ groups, and the shortest contact between those is H–O at 2.40 Å. Between atoms other than H it is O–O at 2.90 Å.", "No moments survive from a start with parallel spins.", "The band gap is indirect, from Γ to a point near k = (0.4, 0, −0.31). The least direct gap lies at Γ. Here k is in the reciprocal axes of the conventional cell."]}, "run_times": {"relaxation_and_ground_state": ["The learned potential PET-MAD, first guess at the structure, which DFT may not use (80 atoms): 32 s on 4 vCPUs (AMD EPYC).", "r²SCAN+rVV10 single point, 2 runs (80 atoms, spin-polarised): 31 s (8 k-points) and 33 s (12 k-points) on 16 vCPUs (Intel Xeon).", "r²SCAN+rVV10 relaxation, 4 runs (80 atoms): from 17 s (12 k-points, 2 steps) to 54 s (8 k-points, 13 steps) on 16 vCPUs (Intel Xeon), summing to 2.6 min.", "r²SCAN+rVV10 single point with band energies, 3 runs (80 atoms, 12 k-points): from 39 s (bands at 25 k-points) to 50 s (bands at 20 k-points) on 16 vCPUs (Intel Xeon), summing to 2.2 min.", "Together these used 97 vCPU-minutes."]}}